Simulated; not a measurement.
{"formula": "C8H23AgN2O5", "space_group": "P-1", "property": "band gap under pressure", "method": {"name": "r²SCAN+rVV10, from cells of slightly less and more volume with the shape and atoms relaxed, at 0 K", "program": "dft", "known_error": "In our tests of r²SCAN on nine mostly stiff crystals without moments, the gap's dE/d ln V was on average 1.0 eV from the measured one and its dE/dP 7 meV per GPa, though a soft crystal's error per GPa can be many times that."}, "notes": ["Its molecules, chains or layers are only weakly bound to one another, so the modulus, and any slope per GPa, is rough.", "The remaining notes are on the crystal's structure and ground state.", "r²SCAN+rVV10 puts Cu's and Ag's filled d levels too high, so such a compound's gap is typically 0.6 to 1.1 eV too narrow, and can close."], "values": {"gap_slope_with_pressure_meV_per_GPa": -290, "gap_slope_with_log_volume_eV": 4.23, "least_direct_gap_slope_with_log_volume_eV": 3.97, "hydrostatic_bulk_modulus_GPa": 14.6}, "structure": {"cell": {"a": 5.906, "b": 9.642, "c": 11.966, "alpha": 105.85, "beta": 97.89, "gamma": 99.66}, "sites": [["Ag", "2i", 0.0554, 0.1899, 0.2537], ["C", "2i", 0.1077, 0.9322, 0.401], ["C", "2i", 0.1362, 0.0365, 0.6216], ["C", "2i", 0.1634, 0.9077, 0.5213], ["C", "2i", 0.2716, 0.5298, 0.4651], ["C", "2i", 0.3913, 0.6657, 0.1126], ["C", "2i", 0.4214, 0.4834, 0.3737], ["C", "2i", 0.4184, 0.6102, 0.5879], ["C", "2i", 0.4522, 0.3057, 0.972], ["O", "2i", 0.1038, 0.853, 0.9725], ["O", "2i", 0.1129, 0.4471, 0.7886], ["O", "2i", 0.234, 0.2863, 0.9401], ["O", "2i", 0.3898, 0.0625, 0.1604], ["O", "2i", 0.4509, 0.7004, 0.9282], ["N", "2i", 0.1756, 1.0025, 0.7346], ["N", "2i", 0.2661, 0.4, 0.2592], ["H", "2i", 0.0274, 0.2019, 0.0035], ["H", "2i", 0.0435, 0.8084, 0.5234], ["H", "2i", 0.1221, 0.8356, 0.3309], ["H", "2i", 0.1385, 0.3819, 0.8368], ["H", "2i", 0.1616, 0.0907, 0.8016], ["H", "2i", 0.1552, 0.4291, 0.4668], ["H", "2i", 0.1554, 0.4632, 0.2361], ["H", "2i", 0.2251, 0.5386, 0.8327], ["H", "2i", 0.1585, 0.5973, 0.436], ["H", "2i", 0.2092, 0.7856, 0.9523], ["H", "2i", 0.2338, 0.027, 0.3958], ["H", "2i", 0.2655, 0.1357, 0.6263], ["H", "2i", 0.2344, 0.5811, 0.0662], ["H", "2i", 0.3405, 0.888, 0.5371], ["H", "2i", 0.2795, 0.9896, 0.0919], ["H", "2i", 0.3415, 0.9864, 0.7557], ["H", "2i", 0.3054, 0.6402, 0.6521], ["H", "2i", 0.3617, 0.3752, 0.1943], ["H", "2i", 0.3337, 0.7676, 0.1508], ["H", "2i", 0.4449, 0.1437, 0.1304], ["H", "2i", 0.4703, 0.286, 0.4117], ["H", "2i", 0.484, 0.6348, 0.184], ["H", "2i", 0.4682, 0.4172, 0.6347]], "relaxed_in": "r²SCAN+rVV10", "starting_structure": "a measured one from the Crystallography Open Database"}, "ground_state": {"method": "r²SCAN+rVV10", "program": "dft", "energy_above_hull_meV_per_atom": 72, "band_gap_eV": 3.86, "magnetic_order": "none"}, "notes_on_the_results": {"notes": ["With 2% less and more volume (steps of 0.02 in ln V), and the shape and atoms relaxed, the pressure changes by +0.31 and −0.27 GPa, which is a bulk modulus of 14.6 GPa. Each 1% of volume changes a by 0.44%, b by 0.54% and c by 0.03%, and the angles too.", "The r²SCAN+rVV10 gap changes by −85 meV when squeezed and by +85 meV when stretched, so dE/d ln V is 4.23 eV and dE/dP is −290.1 meV per GPa.", "The least direct gap changes by −79 meV when squeezed and by +79 meV when stretched, so its dE/d ln V is 3.97 eV and its dE/dP is −271.8 meV per GPa.", "The remaining notes are on the crystal's structure and ground state.", "Its volume ends 8% smaller than in the measured structure from which it began. The calculation leaves out thermal and zero-point expansion."]}, "run_times": {"this_property": ["r²SCAN+rVV10 relaxation in a fixed cell, 9 runs (78 atoms, 72 k-points): from 24 s (1 step) to 2.2 min (8 steps) on 16 vCPUs, summing to 15 min.", "r²SCAN+rVV10 single point with band energies, 3 runs (78 atoms, 16 k-points, bands at 51 k-points): 18 to 28 s each on 16 vCPUs (AMD EPYC), summing to 72 s.", "Together these used 4.3 vCPU-hours."]}}